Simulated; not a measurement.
{"formula": "Y2NiCu4Ga3", "space_group": "P-4m2", "property": "Bader charges", "method": {"name": "r²SCAN, with Bader's analysis of the density", "program": "our DFT code", "known_error": "In our tests on over 100 crystals, our DFT code's and VASP's mean charges of an element differed by 0.01 e in the median, and by about 0.3 e at most, in perchlorates, where our DFT code's match a calculation with all the electrons."}, "notes": ["Sites are numbered by element in the order of the structure's list, and are given only where an element's atoms differ by 0.05 e or more.", "A Bader charge is not an oxidation state: in a salt it's usually smaller, and in an alloy it also counts how the atoms share the space.", "Our own script averages the atoms' charges, and gives any maximum of the density on a bond between two like atoms of a non-metal or metalloid to those atoms.", "Electrons between the atoms, as in an electride, count as an atom's unless the density has a maximum there."], "structure": {"cell": {"a": 4.03, "c": 10.065}, "sites": [["Y", "2g", 0, 0.5, 0.2442], ["Ni", "1a", 0, 0, 0], ["Cu", "1c", 0.5, 0.5, 0.5], ["Cu", "1d", 0, 0, 0.5], ["Cu", "2g", 0, 0.5, 0.8691], ["Ga", "1b", 0.5, 0.5, 0], ["Ga", "2g", 0, 0.5, 0.6327]], "relaxed_in": "r²SCAN", "starting_structure": "a calculated one from the Alexandria database"}, "values": {"mean_charges_e": {"Y": 1.75, "Ni": -0.42, "Cu": -0.55, "Ga": -0.29}, "charges_of_unlike_sites_e": {"Cu1": -0.42, "Cu2": -0.43, "Cu3": -0.68, "Ga1": -0.14, "Ga2": -0.37}, "mean_basin_volumes_Å3": {"Y": 15.6, "Ni": 15.6, "Cu": 16.1, "Ga": 17.4}}, "ground_state": {"method": "r²SCAN", "program": "our DFT code", "energy_above_hull_meV_per_atom": 92, "magnetic_order": "none"}, "run_times": {"this_property": ["Our DFT code, r²SCAN single point with Bader charges (10 atoms, 576 k-points): 73 s on 4 vCPUs (Intel Xeon)."]}}